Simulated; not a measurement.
{"formula": "CsIn7S9", "space_group": "Pmmn", "property": "band gap", "method": {"name": "HSE06, without phonons or spin–orbit coupling, but for the values that name the coupling", "program": "dft", "known_error": "In our tests on 150 semiconductors to which it gave 1 to 4 eV, HSE06 missed the measured gap by 0.3 eV on average, and was up to about 1 eV too narrow in ionic ones."}, "notes": ["HSE06's band edges were sought on its k-mesh, at points where the ground state's bands lie at or near their edges, and where its own levels pointed to a narrower gap. So a place that symmetry doesn't fix is usually taken from those bands, and is only rough.", "Coordinates of k are in the reciprocal axes of the conventional cell."], "structure": {"origin_choice": 2, "cell": {"a": 3.924, "b": 24.737, "c": 9.008}, "sites": [["Cs", "2a", 0.25, 0.25, 0.121], ["In", "2b", 0.25, 0.75, 0.3461], ["In", "4e", 0.25, 0.0994, 0.4441], ["In", "4e", 0.25, 0.1185, 0.7453], ["In", "4e", 0.25, 0.5364, 0.8409], ["S", "2a", 0.25, 0.25, 0.4958], ["S", "4e", 0.25, 0.0061, 0.3301], ["S", "4e", 0.25, 0.0593, 0.9696], ["S", "4e", 0.25, 0.6324, 0.7115], ["S", "4e", 0.25, 0.6758, 0.1592]], "relaxed_in": "r²SCAN+rVV10", "starting_structure": "a calculated one from the Materials Cloud three-dimensional crystals database, as copied in the data set Massive Atomic Diversity"}, "values": {"band_gap_eV": 2.48, "gap_type": "indirect", "valence_top_at": "near k = (0.07, 0, 0.5)", "conduction_bottom_at": "near k = (0, 0, 0.31)", "least_direct_gap_eV": 2.55, "least_direct_gap_at": "near k = (0, 0, 0.33)", "band_gap_with_spin_orbit_eV": 2.48}, "ground_state": {"method": "r²SCAN+rVV10", "program": "dft", "energy_above_hull_meV_per_atom": 0, "band_gap_eV": 2.02, "magnetic_order": "none"}, "notes_on_the_results": {"notes": ["At their nearest, the two edges' k-points lie 0.18 Å⁻¹ apart.", "Spin–orbit coupling doesn't change the gap in r²SCAN on this structure, and so is taken not to change HSE06's."]}, "run_times": {"this_property": ["HSE06 single point with band energies (34 atoms, 15 k-points, bands at 7 k-points): 38 s on 32 vCPUs (AMD EPYC).", "r²SCAN single point (34 atoms, 18 k-points): 37 s on 4 vCPUs (AMD EPYC).", "r²SCAN single point (34 atoms, 42 k-points): 10 s on 16 vCPUs (AMD EPYC).", "r²SCAN single point with band energies, 2 runs (34 atoms, 18 k-points): 24 s (bands at 29 k-points) and 31 s (bands at 51 k-points) on 16 vCPUs (AMD EPYC).", "r²SCAN+SOC single point with band energies (34 atoms, 18 k-points, with a search for the band edges over many further k-points): 40 s on 16 vCPUs (AMD EPYC).", "Together these used 51 vCPU-minutes.", "Of these, the runs added for a study of the band edges with spin–orbit coupling (methods run: r²SCAN, r²SCAN+SOC) used 30 vCPU-minutes.", "A calculation may also rest on runs that weren't added for it."]}}